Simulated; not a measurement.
{"formula": "TiBr3", "space_group": "P-1", "property": "effective masses", "method": {"name": "r²SCAN+U+rVV10 without spin–orbit coupling or phonons, as the bare bands' conductivity masses, averaged over each edge's carriers at 300 K", "program": "The DFT code and BoltzTraP2 26.3.1"}, "notes": ["A carrier's mass is the harmonic mean over directions.", "The distance to the next band is the least at one k-point, among the states within 0.1 eV of the edge.", "A density-of-states mass is that of one band with both spins which would hold as many carriers.", "The moments are held in their order, which a real crystal may have lost at 300 K. Another order, even of nearly the same energy, can halve or double a heavy mass.", "These masses can depend strongly on the U, and with the same U two codes differed by a quarter in one of our tests. Real carriers in such a crystal may hop as small polarons, which are left out.", "Coordinates of k are in the reciprocal axes of the conventional cell.", "The remaining notes are on the crystal's structure and ground state.", "In our tests on five chlorides and bromides, the gap in r²SCAN with a U was up to 1.5 eV too narrow.", "r²SCAN+U+rVV10 can choose the wrong magnetic order, or give one to a crystal that really has none.", "A U can give moments to a compound with one d electron that really has none, as it does the metal SrVO₃, and VO₂, whose ions really pair.", "With a U, an order of the d orbitals can distort a crystal far more than it really does."], "caution": "Some of these results are doubtful; see the notes after them.", "structure": {"cell": {"a": 6.449, "b": 6.59, "c": 7.203, "alpha": 90.98, "beta": 116.03, "gamma": 119.29}, "sites": [["Ti", "2i", 0.1632, 0.3258, 0.0007], ["Br", "2i", 0.014, 0.4308, 0.2409], ["Br", "2i", 0.3105, 0.0794, 0.2406], ["Br", "2i", 0.3351, 0.2698, 0.7589]], "relaxed_in": "r²SCAN+U+rVV10 (U = 1.4 eV on Ti)", "starting_structure": "a measured one from the Crystallography Open Database"}, "values": {"electron_mass_mₑ": 4.3, "electron_masses_by_direction_mₑ": {"at 10° from a": 3.1, "at 24° from [01−1]": 3.9, "at 18° from the normal to the ab plane": 8.4}, "electron_mass_within_layers_mₑ": 3.5, "electron_density_of_states_mass_mₑ": 4.0, "effective_density_of_conduction_states_at_300_K_per_cm3": 2e+20, "conduction_bottom_at": "zone-boundary point k = (0.5, −0.5, 0)", "distance_to_the_next_conduction_band_of_its_spin_eV": 0.03, "distance_to_the_conduction_bottom_of_the_other_spin_eV": 0.6, "hole_mass_mₑ": 9.6, "hole_masses_by_direction_mₑ": {"at 7° from [1−11]": 5.7, "at 19° from the normal to the bc plane": 10, "at 18° from [011]": 25}, "hole_mass_within_layers_mₑ": 8.9, "hole_density_of_states_mass_mₑ": 8.7, "effective_density_of_valence_states_at_300_K_per_cm3": 6.4e+20, "valence_top_at": "near k = (0.27, 0.26, 0.07)", "distance_to_the_next_valence_band_of_its_spin_eV": 0.02, "distance_to_the_valence_top_of_the_other_spin_eV": 0.98}, "ground_state": {"method": "r²SCAN+U+rVV10", "program": "dft", "energy_above_hull_meV_per_atom": 0, "magnetic_order": "ferromagnetic", "kind_of_order_is_decided_in_this_method": false}, "notes_on_the_results": {"notes": ["HSE06 puts the valence top near k = (0.25, −0.5, 0.33), so the holes' masses may differ from these.", "The remaining notes are on the crystal's structure and ground state.", "The crystal's relaxation began in space group R-3 with 8 atoms in the primitive cell, and didn't keep that symmetry.", "The magnetic order is undecided, since the lowest states are too close to rank with confidence.", "The gap depends on the order: in r²SCAN+U+rVV10 and on the same k-points, another state, with opposed spins and no net moment, has a gap that is 0.09 eV wider."], "on_the_method": {"known_error": "We have no test on magnets or on bands as narrow as its electrons' and holes', whose masses depend strongly on the functional and the U, and whose real carriers often hop as small polarons."}}, "run_times": {"this_property": ["r²SCAN+U+rVV10 single point with band energies, 6 runs (8 atoms, 256 k-points, spin-polarised): from 20 s (bands at 1 k-point) to 39 s (bands at 320 k-points) on 16 vCPUs (AMD EPYC), summing to 2.8 min.", "BoltzTraP2, band interpolation and Boltzmann transport (8 atoms, 6 bands, 482 irreducible k-points): 9 s on 4 vCPUs (AMD EPYC).", "Together these used 45 vCPU-minutes."]}}